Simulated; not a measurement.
{"formula": "C14H8CuN6O2", "space_group": "P-1", "property": "magnetic ground state among collinear orders", "method": {"name": "r²SCAN+rVV10", "program": "dft", "known_error": "On insulators without a U in our tests, it told rightly whether a magnet has a net moment or is an antiferromagnet in 124 of 135, missed measured ordered moments by 0.4 μB on average, and gave an order to 9 of 22 that really have none. Its competing phases and elements may have used any of our builds. Put on one zero, their energies agreed within 0.13 meV per atom in nine of ten, but about one magnetic run in fifty ended in another state."}, "notes": ["The moments are spins alone, and a site's is that within a sphere whose radius is about 0.4 of its atom's shortest bond.", "A label such as N1 counts that element's sites, in the structure's order.", "Without a U, the gap in r²SCAN+rVV10 of a compound with moments on an open d shell can be several times too narrow."], "caution": "Some of these results are doubtful; see the notes after them.", "values": {"magnetic_order": "ferromagnetic", "kind_of_order_is_decided_in_this_method": false, "net_moment_μB_per_formula_unit": 1.0, "magnetisation_T": 0.037, "site_moments_μB": {"Cu": 0.55, "O": 0.04, "N1": 0.05, "N2": 0.06}, "list_of_orders": [{"order": "spins opposed in none of the Cu–Cu pairs at 4.14 Å, all at 6.82 Å and none at 11.28 Å", "energy_meV_per_magnetic_atom": -0.8}, {"order": "spins opposed in none of the Cu–Cu pairs at 4.14 Å, all at 6.82 Å and all at 11.28 Å", "energy_meV_per_magnetic_atom": -0.7}, {"order": "spins opposed in all of the Cu–Cu pairs at 4.14 Å, none at 6.82 Å and all at 11.28 Å", "energy_meV_per_magnetic_atom": -0.6}, {"order": "spins opposed in all of the Cu–Cu pairs at 4.14 Å, none at 6.82 Å and none at 11.28 Å", "energy_meV_per_magnetic_atom": -0.6}, {"order": "parallel spins", "energy_meV_per_magnetic_atom": 0}]}, "structure": {"cell": {"a": 4.139, "b": 6.821, "c": 11.283, "alpha": 89.35, "beta": 91.1, "gamma": 101.81}, "sites": [["Cu", "1a", 0, 0, 0], ["C", "2i", 0.0158, 0.2229, 0.6554], ["C", "2i", 0.0606, 0.127, 0.7623], ["C", "2i", 0.1288, 0.6111, 0.3429], ["C", "2i", 0.1717, 0.648, 0.1328], ["C", "2i", 0.2189, 0.5431, 0.2353], ["C", "2i", 0.2302, 0.9612, 0.7726], ["C", "2i", 0.3583, 0.8771, 0.6746], ["O", "2i", 0.4765, 0.7807, 0.9019], ["N", "2i", 0.0385, 0.8109, 0.1337], ["N", "2i", 0.2828, 0.8992, 0.8821], ["N", "2i", 0.4599, 0.7998, 0.5967], ["H", "2i", 0.0953, 0.1678, 0.5735], ["H", "2i", 0.1748, 0.536, 0.4246], ["H", "2i", 0.2512, 0.6067, 0.0474], ["H", "2i", 0.331, 0.4137, 0.2296]], "relaxed_in": "r²SCAN+rVV10", "starting_structure": "a measured one from the Crystallography Open Database"}, "ground_state": {"method": "r²SCAN+rVV10", "program": "dft", "energy_above_hull_meV_per_atom": 386}, "notes_on_the_results": {"notes": ["By their coarse meshes of k-points, the list's energies can be several meV off.", "The lowest orders that were compared lie within 1 meV per magnetic atom of each other, so in this method the crystal would order only below about 10 K, if at all, unless other pairs of spins couple more strongly.", "The magnetic order is undecided, since the lowest states are too close to rank with confidence. One of them has opposed spins and no net moment, and the values are for another.", "No state is clearly lower than this one, of those found from nine collinear starts. The list's distances and energies, per Cu, are from rougher runs with fewer k-points, on the structure relaxed from parallel spins. With the full k-points, and relaxed only where that promised a gain, the best other state lies 0.7 meV per Cu lower. That is so slight that parallel spins are shown by convention. The gap depends on the order: in r²SCAN+rVV10 and on the same k-points, another state, with opposed spins and no net moment, has a gap that is 0.07 eV wider. The list leaves out further states, from 0.0 up."]}}